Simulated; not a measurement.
{"formula": "Y2Mn3RuGe4", "space_group": "P-4m2", "property": "electric field gradients and quadrupole couplings", "method": {"name": "r²SCAN", "program": "dft", "known_error": "In our tests on 74 crystals, none a known magnet or with a U, 83 quadrupole couplings lay typically 10% from the measured ones, but small ones can be far off, and in four salts with nearly degenerate d orbitals Fe's Mössbauer splittings were mostly 1.6 to 3 times too large."}, "notes": ["The gradients are for atoms at rest. Vzz is the tensor's principal value of largest size. A coupling is the size of eQVzz/h, for the isotope's tabulated quadrupole moment Q (Stone, IAEA, INDC(NDS)-0833, 2021). A site's number counts its element's sites in the structure's order.", "The gradients are those of the magnetic state, whose order, uneven filling of the orbitals or slight distortion can give a site a gradient or an asymmetry that the structure's symmetry forbids. Where it makes a site's atoms differ, the largest is given. An NQR line leaves out the hyperfine field of that order, which would split it.", "The remaining notes are on the crystal's structure and ground state.", "r²SCAN can give a metal moments that are too large, or that the real one lacks, and can choose the wrong order."], "caution": "Some of these results are doubtful; see the notes after them.", "structure": {"cell": {"a": 4.058, "c": 10.762}, "sites": [["Y", "2g", 0, 0.5, 0.2571], ["Mn", "1a", 0, 0, 0], ["Mn", "1b", 0.5, 0.5, 0], ["Mn", "1c", 0.5, 0.5, 0.5], ["Ru", "1d", 0, 0, 0.5], ["Ge", "2g", 0, 0.5, 0.63], ["Ge", "2g", 0, 0.5, 0.863]], "relaxed_in": "r²SCAN", "starting_structure": "a calculated one, made by putting other elements into a structure from the Materials Project or the Crystallography Open Database and relaxing it with the learned potential PET-OMat"}, "values": {"sites": {"Y": {"Vzz_1e21_V_per_m2": -2.34, "asymmetry": 0.01}, "Mn1": {"Vzz_1e21_V_per_m2": 0.99, "asymmetry": 0.0, "Vzz_axis": "along c", "isotope": "55Mn", "quadrupole_coupling_size_MHz": 7.91, "highest_NQR_line_MHz": 2.37}, "Mn2": {"Vzz_1e21_V_per_m2": 0.97, "asymmetry": 0.0, "Vzz_axis": "along c", "isotope": "55Mn", "quadrupole_coupling_size_MHz": 7.76, "highest_NQR_line_MHz": 2.33}, "Mn3": {"Vzz_1e21_V_per_m2": 1.43, "asymmetry": 0.0, "Vzz_axis": "along c", "isotope": "55Mn", "quadrupole_coupling_size_MHz": 11.4, "highest_NQR_line_MHz": 3.42}, "Ru": {"Vzz_1e21_V_per_m2": 0.06, "asymmetry": 0.0, "isotope": "101Ru", "quadrupole_coupling_size_MHz": 0.635, "highest_NQR_line_MHz": 0.191}, "Ge1": {"Vzz_1e21_V_per_m2": 7.83, "asymmetry": 0.25, "isotope": "73Ge", "quadrupole_coupling_size_MHz": 37.1, "highest_NQR_line_MHz": 6.15}, "Ge2": {"Vzz_1e21_V_per_m2": 6.6, "asymmetry": 0.15, "isotope": "73Ge", "quadrupole_coupling_size_MHz": 31.3, "highest_NQR_line_MHz": 5.2}}}, "ground_state": {"method": "r²SCAN", "program": "dft", "energy_above_hull_meV_per_atom": 0, "magnetic_order": "ferrimagnetic"}, "notes_on_the_results": {"notes": ["By Löwdin's projections, Mn1's d orbitals hold 5.64 electrons, and dxy + dx²−y² − (dxz + dyz)/2 − dz² is +0.02, with z along the axis of Vzz; Mn2's d orbitals hold 5.62 electrons, and dxy + dx²−y² − (dxz + dyz)/2 − dz² is −0.01, with z along the axis of Vzz; Mn3's d orbitals hold 5.67 electrons, and dxy + dx²−y² − (dxz + dyz)/2 − dz² is +0.01, with z along the axis of Vzz. These counts move charge from anions to cations, so they compare only between sites with like neighbours, and to about 0.03 electron. A positive imbalance makes Vzz more positive, but uneven p orbitals, which aren't counted, often outweigh it.", "At Y, Ru, Ge1 and Ge2, a coarser mesh of k-points may change the gradient by up to a quarter, or by 0.04 × 10²¹ V/m² where it is small."]}, "run_times": {"this_property": ["r²SCAN single point with electric field gradients, 2 runs (10 atoms, spin-polarised): 59 s (968 k-points) and 2.3 min (2,250 k-points) on 16 vCPUs (AMD EPYC).", "r²SCAN single point (10 atoms, 486 k-points, spin-polarised): 2.7 min on 4 vCPUs (AMD EPYC).", "Together these used 63 vCPU-minutes."]}}